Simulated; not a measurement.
{"material": "amorphous Zr₆₇Ti₃₃ oxide", "family": "amorphous high-κ oxides", "design": {"base": "Zr", "second": "Ti", "second_percent": 33, "third": null, "third_percent": 0, "fourth": null, "fourth_percent": 0, "nitrogen": 0}, "nominal_atomic_percent": {"O": 66.67, "Ti": 11.0, "Zr": 22.33}, "method": "The learned potential PET-MAD-S 1.6 cooled 6 melts of about 100 atoms (starting temperature 3500 to 4000 K) at 77 to 87 K/ps, with its pressure corrected to DFT's, to 45% of their starting temperature, and then to 300 K in a few ps. r²SCAN+rVV10 then relaxed each glass's atoms and volume at 0 K. Springs kept the hot anions from pairing. So fast a quench leaves more disorder than a real glass has, and the composition may really crystallise or unmix. VASP then calculated the cells in r²SCAN+rVV10 at one k-point, without spin. A cell counts as relaxed if no force is over 0.15 eV/Å. A learned potential proposes how the ions follow a strain or a field, and directions in which it slides are pinned. That can leave one cell's modulus a fifth too high. The moduli are Voigt's averages, an upper bound. Neighbours are counted within 1.32 times the cation's usual distance to its three nearest anions, and their means are over the cations. The mean bond length averages each kind of bond's median. The formation energy is from the elements' crystals and molecules, whose runs had their own cutoff and k-meshes, with no correction. The electrons' responses are plain r²SCAN's. The spectrum is of independent electrons on a finer mesh, with the empty bands raised by HSE06's shift. Tauc's line is fitted where α is 30,000 to 200,000 per cm, and no gap is given where it ends well below the cells' lowest transitions. The index is at 633 nm, from ε∞ in a finite field, with that spectrum's dispersion.", "check_against_measurements": {"summary": "Against measurements on dense films and bulk glasses of oxides and oxynitrides, this method's mean error, and its root-mean-square error in a change, were: density 1% low and 5% (45 cases); Young's modulus 18% low and 21% (29 cases); index 1% high and 3% (34 cases); dielectric constant κ 3% low and 37% (76 cases); Tauc gap 13% low and 23% (31 cases, and 1 with no value). Over amorphous materials of all sorts, they were 1% high and 2% for 50 bond lengths, and 1% high and 13% for 53 coordination numbers. No formation energy or thermal conductivity was compared.", "properties": {"density": {"bar": "met", "least_change_taken_as_resolved": "12%"}, "Young's modulus": {"bar": "missed, with an error in a change of 21% (23% among films), against a bar of 11% and 64% for predicting no change", "least_change_taken_as_resolved": "26%"}, "refractive index": {"bar": "missed, with an error in a change of 4.1% among films, against a bar of 3.5% and 19% for predicting no change", "least_change_taken_as_resolved": "7%"}, "dielectric constant κ": {"bar": "missed, with an error in a change of 37% (45% among films), against a bar of 15% and 90% for predicting no change", "least_change_taken_as_resolved": "57%"}, "Tauc gap": {"bar": "missed, with an error in a change of 23%, against a bar of 9% and 39% for predicting no change", "least_change_taken_as_resolved": "26%"}, "mean bond length": {"bar": "missed, with an error in a change of 2.7% among films, against a bar of 2% and 22% for predicting no change", "least_change_taken_as_resolved": "4%"}, "mean coordination number": {"bar": "missed, with an error in a change of 13% (15% among films), against a bar of 10% and 69% for predicting no change", "least_change_taken_as_resolved": "17%"}}}, "known_limit": "In the comparison with measurements, five of nine films with much La or Zr had a calculated κ of 1.6 to 1.8 times the measured one, though two of LaLuO₃ had a third too little. So a rise in κ that comes from adding either may not be real.", "density_g_per_cm3": {"mean": 5.027, "standard_error": 0.036, "cells": 6}, "youngs_modulus_gpa": {"mean": 135.132, "standard_error": 6.294, "cells": 6}, "refractive_index": {"mean": 2.26, "standard_error": 0.011, "cells": 4}, "static_dielectric_constant": {"mean": 25.392, "standard_error": 1.046, "cells": 4}, "tauc_gap_ev": {"mean": 4.298, "standard_error": 0.099, "cells": 4}, "mean_coordination": {"mean": 6.27, "standard_error": 0.056, "cells": 6}, "mean_bond_length_angstrom": {"mean": 2.077, "standard_error": 0.003, "cells": 6}, "formation_energy_ev_per_atom": {"mean": -3.543, "standard_error": 0.003, "cells": 6}, "reuss_lower_bound_on_youngs_modulus_gpa": 116.506, "neighbours": {"O": {"Ti": {"number": 0.922, "median_distance_angstrom": 1.939}, "Zr": {"number": 2.212, "median_distance_angstrom": 2.134}}, "Ti": {"O": {"number": 5.591, "median_distance_angstrom": 1.939}}, "Zr": {"O": {"number": 6.604, "median_distance_angstrom": 2.134}}}, "spectrum": {"note": "Near and below the gap it includes the defect states that so fast a quench leaves.", "photon_energy_ev": [3.3, 3.8, 4.3, 4.8, 5.3, 5.8, 6.3, 6.8, 7.3], "epsilon_2": [0.0, 0.0, 0.05, 0.607, 2.146, 3.285, 4.003, 5.04, 5.795]}, "notes_on_the_results": {"remarks": ["HSE06's highest filled and lowest empty levels at Γ, which may be a defect's, lie 4.57, 4.26, 4.34, 4.10 eV apart in the cells. It puts the six levels on each side of the gap 1.22 eV further apart, on average, than r²SCAN does.", "Tauc's line is fitted to the cells' mean r²SCAN spectrum of independent electrons, raised by that much, where α is 30,000 to 200,000 cm⁻¹. α first reaches 10,000 cm⁻¹ at 4.45 eV and 100,000 cm⁻¹ at 5.00 eV.", "The cells' own indices are 2.238, 2.286, 2.247, 2.270, and those cells' mean density is 4.991 g/cm³."]}, "run_times": ["melt and quench on the learned potential PET-MAD-S 1.6 (with VASP's single points, to correct its pressure), 6 runs (99 to 102 atoms): 5,709 to 6,135 s each on 4 vCPUs (Intel Xeon).", "r²SCAN+rVV10 relaxation in VASP, 6 runs (99 to 102 atoms): 321 to 2,216 s each on 16 vCPUs (AMD EPYC, Intel Xeon).", "r²SCAN response to a field in VASP, 4 runs (99 to 102 atoms): 1,593 to 2,811 s each on 16 vCPUs (AMD EPYC).", "r²SCAN+rVV10 force constants in VASP, 4 runs (99 to 102 atoms): 586 to 987 s each on 16 vCPUs (AMD EPYC, Intel Xeon).", "r²SCAN+rVV10 elastic constants in VASP, 6 runs (99 to 102 atoms): 744 to 1,284 s each on 16 vCPUs (AMD EPYC, Intel Xeon).", "HSE06 levels in VASP, 4 runs (99 to 102 atoms): 198 to 306 s each on 16 vCPUs (AMD EPYC).", "r²SCAN optical spectrum in VASP, 4 runs (99 to 102 atoms): 646 to 1,242 s each on 16 vCPUs (AMD EPYC)."]}